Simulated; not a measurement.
{"formula": "Y2Co4AlGe3", "space_group": "P-4m2", "property": "relaxed structure and formation energy", "method": {"name": "r²SCAN", "program": "dft", "known_error": "On magnetic metals in our tests, it missed measured formation enthalpies by 0.08 eV per atom and volumes by 2% on average. Its competing phases and elements may have used any of our builds. Put on one zero, their energies agreed within 0.13 meV per atom in nine of ten, but about one magnetic run in fifty ended in another state."}, "notes": ["A learned potential took the relaxation's first steps, and DFT finished it. No distortion of lower symmetry was looked for, except any that an order of spins or orbitals brings, so the crystal may be unstable against one.", "The hull is built from a list of measured and predicted phases of these elements, in the same method. Most of those were relaxed by a learned potential and then loosely by DFT, which in a few left the potential's cell as it was.", "In our tests the cohesive energies of 22 transition metals missed by 0.4 eV per atom on average, and a compound carries its elements' errors in proportion.", "The states at the Fermi level are averaged over about 0.1 eV.", "A label such as Co1 counts that element's sites, in the structure's order.", "The formation energy is relative to hcp Y (ferromagnetic in r²SCAN, unlike the real metal; the moments lower that metal by about 40 meV per Y atom), ferromagnetic fcc Co (lower in r²SCAN than its usual form), fcc Al and diamond Ge.", "Our list of phases has no other structure of this formula, so none was compared.", "r²SCAN puts the magnetic metals Cr, Fe and Co too low in energy beside many of their compounds, so one that has been made can seem unstable, most of all where that element is among its competing phases. In our tests, the formation energies of CoSb, Co₂P, Zr₂Co, HfCo₂, FeGe, FeSi and Cr₃Si lay about 0.1 to 0.2 eV per atom above measured ones, but those of Pt's alloys with Cr or Fe (CrPt₃, FePt, FePt₃ and Fe₃Pt) lay about as far below.", "r²SCAN can give a metal moments that are too large, or that the real one lacks, and can choose the wrong order."], "caution": "Some of these results are doubtful; see the notes after them.", "structure": {"cell": {"a": 3.969, "c": 10.007}, "sites": [["Y", "2g", 0, 0.5, 0.2516], ["Co", "1a", 0, 0, 0], ["Co", "1b", 0.5, 0.5, 0], ["Co", "2g", 0, 0.5, 0.6342], ["Al", "1c", 0.5, 0.5, 0.5], ["Ge", "1d", 0, 0, 0.5], ["Ge", "2g", 0, 0.5, 0.8687]], "relaxed_in": "r²SCAN", "before_relaxation": {"source": "a guess, made by putting other elements into a known structure and scaling its cell", "space_group": "P-4m2", "cell": {"a": 4.012, "c": 9.743}, "sites": [["Y", "2g", 0, 0.5, 0.2526], ["Co", "1a", 0, 0, 0], ["Co", "1b", 0.5, 0.5, 0], ["Co", "2g", 0, 0.5, 0.6343], ["Al", "1c", 0.5, 0.5, 0.5], ["Ge", "1d", 0, 0, 0.5], ["Ge", "2g", 0, 0.5, 0.8744]]}}, "values": {"formation_energy_eV_per_atom": -0.477, "energy_above_hull_meV_per_atom": 106, "cohesive_energy_eV_per_atom": 4.72, "band_gap_eV": 0.0, "states_at_fermi_level_per_eV_per_atom": 0.71, "unenhanced_sommerfeld_coefficient_mJ_per_K2_per_mol_of_atoms": 1.68, "density_g_per_cm3": 6.93, "volume_Å3_per_atom": 15.77, "magnetic_order": "antiferromagnetic", "kind_of_order_is_decided_in_this_method": false, "net_moment_μB_per_formula_unit": 0.0, "dimensions_of_bonding": 3, "is_polar": false, "nearest_neighbours_Å": {"Co–Ge": 2.35, "Co–Al": 2.4, "Y–Co": 3.03}, "neighbours": {"Y": "8 Co (4 at 3.03 and 4 at 3.21 Å), 6 Ge (4 at 3.05 and 2 at 3.18 Å) and 2 Al at 3.18 Å", "Co1 and Co2": "4 Ge at 2.38 Å, 4 Co at 2.81 Å and 4 Y at 3.21 Å", "Co3": "3 Ge (1 at 2.35 and 2 at 2.40 Å), 2 Al at 2.40 Å and 4 Y at 3.03 Å", "Al": "4 Co at 2.40 Å, 4 Ge at 2.81 Å and 4 Y at 3.18 Å [distorted cuboctahedron]", "Ge1": "4 Co at 2.40 Å, 4 Al at 2.81 Å and 4 Y at 3.18 Å [distorted cuboctahedron]", "Ge2": "5 Co (1 at 2.35 and 4 at 2.38 Å) and 4 Y at 3.05 Å"}, "shortest_distances_of_other_pairs_Å": {"Ge–Ge": 3.84, "Y–Y": 3.97, "Al–Al": 3.97}, "lowest_mixture_of_other_formulas": [{"formula": "YCo2Ge2", "space_group": "I4/mmm", "share_of_atoms": 0.6, "formation_energy_eV_per_atom": -0.557, "structure_is_from": "the Materials Project"}, {"formula": "CoAl", "space_group": "Pm-3m", "share_of_atoms": 0.2, "formation_energy_eV_per_atom": -0.537, "structure_is_from": "the Materials Project"}, {"formula": "Y4Ge3", "space_group": "I-43d", "share_of_atoms": 0.14, "formation_energy_eV_per_atom": -1.013, "structure_is_by_analogy": true}, {"formula": "Co", "share_of_atoms": 0.06}], "energy_above_that_mixture_meV_per_atom": 106}, "notes_on_the_results": {"notes": ["The magnetic order is undecided, since the lowest states are too close to rank with confidence.", "In its magnetic order, a distortion strains the crystal by up to 0.5% and shifts atoms by up to 0.01 Å, which is averaged out in the structure that is given."]}, "run_times": {"relaxation_and_ground_state": ["The learned potential PET-OMat, first guess at the structure, which DFT may not use (10 atoms): 16 s on 4 vCPUs (AMD EPYC).", "r²SCAN single point, 5 runs (spin-polarised): from 63 s (10 atoms, 64 k-points) to 14 min (20 atoms, 98 k-points, light settings) on 4 vCPUs (Intel Xeon), summing to 35 min.", "r²SCAN single point, 2 runs (20 atoms, 98 k-points, spin-polarised, light settings): 2.8 to 3.3 min each on 16 vCPUs (AMD EPYC).", "r²SCAN relaxation, 5 runs (spin-polarised): from 15 s (10 atoms, 256 k-points, 5 steps) to 2.7 min (20 atoms, 128 k-points, 6 steps) on 16 vCPUs, summing to 4.7 min.", "r²SCAN single point, 8 runs (10 atoms, light settings): from 21 s (196 k-points) to 2.1 min (196 k-points, spin-polarised) on 4 vCPUs (Intel Xeon), summing to 7.7 min.", "r²SCAN single point, 10 runs (spin-polarised): from 13 s (20 atoms, 100 k-points, light settings) to 2.5 min (20 atoms, 128 k-points, light settings) on 16 vCPUs, summing to 7.8 min.", "r²SCAN single point, with its SCF unconverged, 2 runs (20 atoms, 98 k-points, spin-polarised, light settings): 16 to 22 min each on 4 vCPUs (Intel Xeon).", "r²SCAN single point with band energies (20 atoms, 294 k-points, bands at 218 k-points, spin-polarised): 99 s on 16 vCPUs (AMD EPYC).", "Together these used 11 vCPU-hours."]}}